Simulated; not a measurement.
{"formula": "BaPr2Sc2O7", "space_group": "P4_2/mnm", "property": "point defect", "of": {"defect": "O vacancy", "site": ["O", "8j", 0.3087, 0.3087, 0.2918]}, "method": {"name": "HSE06 supercell at one k-point, with the atoms held where r²SCAN left them after a search in PBEsol, and corrected for its size", "program": "VASP 6.6.1, with our DFT code for the band gap and the permittivities, and pydefect 0.10.1 for the correction", "known_error": "Seven anion vacancies' levels were 0.5 eV from measured ones on average."}, "notes": ["The remaining notes are on the crystal's structure and ground state.", "Pr is calculated as trivalent, with its 4f electrons held in the core, so their moment and levels are left out. Its PAW file is pslibrary's, regenerated with an added f projector that was set by agreement with VASP.", "Pr's filled 4f level can really lie above the anions' bands, and narrow the gap greatly.", "The gap in r²SCAN is usually too narrow, unless a real 4f level lies inside it."], "caution": "Some of these results are doubtful; see the notes after them.", "values": {"host_band_gap_eV": 5.18, "stable_charges": [2, 1, 0], "further_charges_may_be_stable": true, "transition_levels": [{"charges": "+2/+1", "above_valence_band_eV": 3.13, "below_conduction_band_eV": 2.05}, {"charges": "+1/0", "above_valence_band_eV": 4.0, "below_conduction_band_eV": 1.18}]}, "structure": {"cell": {"a": 5.812, "c": 20.51}, "sites": [["Ba", "4f", 0.2408, 0.2408, 0], ["Pr", "8j", 0.2278, 0.2278, 0.1836], ["Sc", "8j", 0.2436, 0.2436, 0.3996], ["O", "4e", 0, 0, 0.0939], ["O", "4e", 0, 0, 0.3736], ["O", "4g", 0.283, 0.717, 0], ["O", "8h", 0, 0.5, 0.1116], ["O", "8j", 0.3087, 0.3087, 0.2918]], "relaxed_in": "r²SCAN", "starting_structure": "a calculated one from the Materials Project"}, "ground_state": {"method": "r²SCAN", "program": "our DFT code", "energy_above_hull_meV_per_atom": 0, "magnetic_order_without_4f_moments": "none"}, "notes_on_the_results": {"notes": ["Charges from +2 to 0 were calculated, in a supercell of 192 atoms whose images lie 11.6 Å apart. There, at one mean-value k-point, away from Γ, VASP relaxed eight defect structures with PBEsol, and then, with r²SCAN, the best at each charge that the defect held. A relaxation stops, often at its first step in the second functional, once it is predicted to gain under 4 meV more in the first or 8 meV in the second, and that gain is counted. One that runs out of steps may have up to 50 meV left. The size correction (after Kumagai and Oba) uses a static permittivity of 21. Of three sites it is on the one that is lowest at a charge of +2, by 0.22 and 0.57 eV in PBEsol. Its other charges were started only there, and on another site its levels may differ. Of the five sites that O has, only three were calculated.", "VASP then ran HSE06 on three of the defect's structures and on the perfect cell, with the atoms held. Those are the states that were stable in r²SCAN or might become so, and the hybrid hasn't tested any other charge. The valence-band top is the perfect cell's highest level, moved by r²SCAN's step from its k-point to the true top, and the gap of 5.2 eV is HSE06's by our DFT code. The 4f electrons of Pr are held in the core, so any band edge, level or trapping that they would bring is left out.", "As the Fermi level rises through the gap, the defect's charge goes from +2 to +1, then 0. (+2/+1) lies 3.13 eV above the valence-band top and 2.05 eV below the conduction-band bottom. (+1/0) lies 4.00 eV above the valence-band top and 1.18 eV below the conduction-band bottom. No negative state was found to be stable in the gap.", "Counting from the valence-band top, the study from r²SCAN's energies, in the same gap, has (+2/+1) at 3.06 eV; (+1/0) at 3.97 eV.", "At a charge of +2, its nearest Sc (at first 2.27 Å away) moves about 0.1 Å outwards, and its 3 nearest Pr (at first 2.32 to 2.50 Å away) move about 0.2 Å outwards. At a charge of +1, with one unpaired electron and 59% of the atoms' spin on three Pr, its nearest Sc (at first 2.27 Å away) moves about 0.1 Å outwards, and its 3 nearest Pr (at first 2.32 to 2.50 Å away) move about 0.1 Å outwards. At a charge of 0, its nearest Sc (at first 2.27 Å away) moves about 0.05 Å outwards, and its 3 nearest Pr (at first 2.32 to 2.50 Å away) move about 0.05 Å outwards.", "At a charge of +2, HSE06 leaves a force of 1.0 eV/Å, net of any in the perfect cell, on an atom, so that state might gain up to some tenths of an eV by relaxing.", "No run was made at a negative charge, since the search stops where PBEsol shows no level of the defect's own for more electrons, so such a state isn't ruled out.", "HSE06 often makes so wide a gap too narrow, by a few tenths of an eV or, in the widest, by over 2 eV, so levels may lie further from one edge or both than is given, and one just inside the true gap may be missed."]}, "run_times": {"this_property": ["Our DFT code, r²SCAN single point (48 atoms, 16 k-points): 26 s on 4 vCPUs (AMD EPYC).", "Our DFT code, HSE06 single point with band energies (48 atoms, 16 k-points, bands at 1 k-point): 3.0 min on 32 vCPUs (Intel Xeon).", "Our DFT code, r²SCAN single point with band energies (48 atoms, 36 k-points, bands at 4 k-points): 16 s on 16 vCPUs (AMD EPYC).", "Our DFT code, r²SCAN DFPT Γ-point phonons, permittivity and Born charges with their ground state (48 atoms, 16 k-points, 16-point k-mesh for the field's response in a reduced basis): 40 min on 16 vCPUs (AMD EPYC).", "pydefect, finite-size charge corrections, 10 runs: 3 to 4 s each on 4 vCPUs (AMD EPYC), summing to 34 s.", "Its runs, timed or not, include those on the perfect crystal, and the semilocal search for the defect's structures."]}}